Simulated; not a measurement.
{"formula": "Ni5Pt2", "space_group": "C2/m", "property": "surface energy and work function", "of": {"face": "(0 0 1)", "termination": "half a plane of Ni, with Pt at 0.88 Å beneath it as cut"}, "method": {"name": "r²SCAN on a slab", "program": "dft", "known_error": "In our r²SCAN tests on four faces of Fe and Ni, work functions were 0.25 to 1.0 eV too low, and Fe's mean surface energy matched measurement; other magnets' are untested."}, "notes": ["The slab was started in the crystal's magnetic order, and no other was tried at the face.", "The surface stress is rough: in our test on one face of a metal, it went from 0.8 to 1.9 N/m with the mesh and the thickness.", "The moments are sizes, for each element's outermost atoms, however deep those lie. Each is within a sphere whose radius is about 0.4 of its atom's shortest bond, so a change in that bond at the face changes the value by that alone.", "The cut leaves half of one plane on each side, and a face that ends in a whole plane can have very different values.", "The cut breaks 33.7 Ni–Pt (2.57 to 2.68 Å), 20.2 Ni–Ni (2.55 to 2.64 Å) and 13.5 Pt–Pt (2.70 Å) bonds per nm², for the two new faces together.", "The slab is bare and stoichiometric. A learned potential (PET-OMat) chose its cut and starting positions, from which r²SCAN relaxed it. A reconstruction may have been missed, and no other thickness was tried.", "The values leave out spin–orbit coupling.", "The remaining notes are on the crystal's structure and ground state.", "r²SCAN can give a metal moments that are too large, or that the real one lacks, and can choose the wrong order."], "structure": {"cell": {"a": 8.062, "b": 3.677, "c": 5.762, "beta": 98.7}, "sites": [["Ni", "2a", 0, 0, 0], ["Ni", "4i", 0.1366, 0, 0.4285], ["Ni", "4i", 0.4279, 0, 0.298], ["Pt", "4i", 0.2893, 0, 0.8452]], "relaxed_in": "r²SCAN", "starting_structure": "a calculated one from the Alexandria database", "slab": {"atoms": 28, "thickness_A": 11.4, "surface_cell": {"a": 4.43, "b": 6.83, "gamma": 101.6}}}, "values": {"surface_energy_J_per_m2": 2.28, "work_function_eV": 4.82, "tensile_surface_stress_averaged_over_directions_N_per_m": 2.4, "outer_atoms_move_out_from_slab_middle_A": {"Ni": -0.29}, "moment_within_spheres_of_topmost_atoms_μB": {"Ni": 0.98, "Pt": 0.39}, "their_moment_within_spheres_in_the_crystal_μB": {"Ni": 0.82, "Pt": 0.36}}, "ground_state": {"method": "r²SCAN", "program": "dft", "energy_above_hull_meV_per_atom": 17, "magnetic_order": "ferromagnetic"}, "notes_on_the_results": {"notes": ["Another cut of this face gives 2.43 J/m²."]}, "run_times": {"this_property": ["The learned potential PET-OMat, first guess at the structure, which DFT may not use (7 atoms): 8 s on 4 vCPUs (Intel Xeon).", "The learned potential PET-OMat, screening and relaxations of candidate slabs, 4 runs (at most 96 atoms): from 24 s (1 face) to 2.0 min (17 faces) on 16 vCPUs, summing to 3.5 min.", "r²SCAN relaxation in a fixed cell, 5 runs (spin-polarised, cell with vacuum): from 42 s (14 atoms, 100 k-points, 5 steps) to 3.6 min (42 atoms, 36 k-points, 4 steps) on 16 vCPUs (AMD EPYC), summing to 11 min.", "r²SCAN single point, 10 runs (spin-polarised): from 53 s (14 atoms, 225 k-points, cell with vacuum) to 5.2 min (42 atoms, 64 k-points, cell with vacuum) on 16 vCPUs (AMD EPYC), summing to 22 min.", "Together these used 9.7 vCPU-hours.", "These runs were for 5 cuts of its faces together."]}}